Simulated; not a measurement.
{"formula": "CaSb2O6", "space_group": "P-31m", "property": "point defect", "of": {"defect": "Sb on Ca's site"}, "method": {"name": "DD-RSH-CAM supercell at one k-point, with the atoms held where r²SCAN left them after a search in PBEsol, and corrected for its size", "program": "VASP 6.6.1, with our DFT code for the band gap and the permittivities, and pydefect 0.10.1 for the correction"}, "notes": ["Charges from +3 to +1 were calculated, in a supercell of 72 atoms whose images lie 10.1 Å apart. There, at one mean-value k-point, away from Γ, VASP relaxed ten defect structures with PBEsol, and then, with r²SCAN, the best at each charge that the defect held. A relaxation stops, often at its first step in the second functional, once it is predicted to gain under 4 meV more in the first or 8 meV in the second, and that gain is counted. One that runs out of steps may have up to 50 meV left. The size correction (after Kumagai and Oba) uses a static permittivity of 7.1 to 9.8 by axis.", "VASP then ran DD-RSH-CAM on three of the defect's structures and on the perfect cell, with the atoms held. Those are the states that were stable in r²SCAN or might become so, and the hybrid hasn't tested any other charge. The valence-band top is the perfect cell's highest level, moved by r²SCAN's step from its k-point to the true top, and the gap of 6.7 eV is DD-RSH-CAM's by our DFT code. These values leave out spin–orbit coupling, which hardly changes the ground state's gap. DD-RSH-CAM's share of exact exchange falls from 100% at short range to 30% at long range, which is the inverse of the crystal's electronic permittivity, and is half way between at 0.3 Å.", "Only the nearest neighbours are listed, so longer bonds may be left out.", "In our tests on nine oxides of Zn, Cd or main-group metals, DD-RSH-CAM's gap was always wider than the measured one, by 0.7 eV on average. So this gap may be too wide, and levels may lie nearer one edge or both than is given.", "The remaining notes are on the crystal's structure and ground state.", "The gap in r²SCAN is typically 20 to 30% too narrow, by our tests."], "caution": "Some of these results are doubtful; see the notes after them.", "structure": {"cell": {"a": 5.257, "c": 5.032}, "sites": [["Ca", "1a", 0, 0, 0], ["Sb", "2d", "1/3", "2/3", 0.5], ["O", "6k", 0.3682, 0, 0.2832]], "relaxed_in": "r²SCAN", "starting_structure": "a measured one from the Crystallography Open Database"}, "values": {"host_band_gap_eV": 6.69, "stable_charges": null, "transition_levels": [{"charges": "+3/+1", "above_valence_band_eV": null, "below_conduction_band_eV": null}, {"charges": "+1/0", "above_valence_band_eV": null, "below_conduction_band_eV": null}]}, "ground_state": {"method": "r²SCAN", "program": "our DFT code", "energy_above_hull_meV_per_atom": 0, "magnetic_order": "none"}, "notes_on_the_results": {"notes": ["The study in r²SCAN has these doubts. At a charge of +3, but for the move of the valence-band top to HSE06's, holes are bound hardly more deeply than in the perfect crystal, if at all, and may lie on the host. So that charge isn't counted. A separate search, for the crystal's doping limits, found this defect lower, with a formation energy at the valence-band top of −5.77 eV at a charge of +3. So which charges are stable isn't settled, nor is any level or energy that this undercuts. Whether a charge more positive than +1 is stable isn't known, since that turns on an energy that this method can't give. No charge more negative than +1 was calculated. The defect may rearrange again to take more carriers, so which of those are stable isn't known. The hybrid ran only on its structures, so a level beside a charge of +3, +1 and 0 isn't settled here either.", "As the Fermi level rises through the gap, the defect's charge seems to go from +3 to +1, then 0. (+3/+1) isn't settled, and came out 2.71 eV above the valence-band top and 3.98 eV below the conduction-band bottom. It takes more than one electron at once (negative U), and there the charge +2 lies 0.32 eV higher. (+1/0) is shallow: no supercell had that charge, and a hydrogen-like model with a calculated band mass of 0.41 free-electron masses binds it by roughly 0.072 eV. No negative state was found to be stable in the gap.", "Counting from the valence-band top, the study from r²SCAN's energies, in HSE06's gap of 4.8 eV, has (+3/+1) at 1.47 eV; (+1/0) shallow, about 0.072 eV from the conduction-band bottom by a hydrogen-like model. That puts (+3/+1) 3.31 eV below HSE06's conduction-band bottom. Not all of that study's levels are settled.", "At a charge of +3, it has 6 O at 2.12 Å, where Ca had 6 O at 2.40 Å. At a charge of +1, it has 6 O at 2.35 Å, where Ca had 6 O at 2.40 Å.", "At a charge of +3, DD-RSH-CAM leaves a force of 1.3 eV/Å, net of any in the perfect cell, on an atom, so that state might gain up to some tenths of an eV by relaxing.", "No run was made at a charge of 0, so a deeper state there isn't ruled out. No run was made at a negative charge, since the search stops where PBEsol shows no level of the defect's own for more electrons, so such a state isn't ruled out. No search was made for a distortion that traps its electron on the host's atoms, and one so light is taken to stay free."], "on_the_method": {"known_error": "This sort of defect wasn't checked systematically, but donors' levels deeper than 0.1 eV were 0.4 eV from measured ones on average, and anion vacancies' 0.2 eV."}}, "run_times": {"this_property": ["Our DFT code, r²SCAN DFPT permittivity and Born charges with their ground state (9 atoms, 96 k-points, further k-points of its own for the field's response): 30 s on 4 vCPUs (AMD EPYC).", "Our DFT code, RPA@r²SCAN dielectric matrix at one q-point with its ground state (9 atoms, 2×2×2 k-mesh, 1,081 empty bands, 150 eV screening cutoff): 10 s on 16 vCPUs (AMD EPYC).", "Our DFT code, DD-RSH-CAM single point (9 atoms, 4×4×4 k-mesh): 14 s on 16 vCPUs (AMD EPYC).", "Our DFT code, DD-RSH-CAM's screened stand-in single point with band energies (9 atoms, 4×4×4 k-mesh, bands at 2 k-points): 27 s on 16 vCPUs (AMD EPYC).", "Our DFT code, r²SCAN single point (9 atoms, 96 k-points): 4 s on 4 vCPUs (AMD EPYC).", "Our DFT code, HSE06 single point with band energies (9 atoms, 4×4×4 k-mesh, bands at 2 k-points): 21 s on 16 vCPUs (AMD EPYC).", "Our DFT code, r²SCAN single point with band energies (9 atoms, 150 k-points, bands at 4 k-points): 7 s on 4 vCPUs (AMD EPYC).", "Our DFT code, r²SCAN DFPT Γ-point phonons, permittivity and Born charges with their ground state (9 atoms, 96 k-points, further k-points of its own for the field's response): 13 s on 16 vCPUs (AMD EPYC).", "pydefect, finite-size charge corrections, 16 runs: 2 to 3 s each on 4 vCPUs (AMD EPYC), summing to 37 s.", "Its runs, timed or not, include those on the perfect crystal, and the semilocal search for the defect's structures."]}}